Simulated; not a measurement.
{"formula": "BaSO3", "space_group": "P2_1/m", "property": "effective masses", "method": {"name": "r²SCAN without spin–orbit coupling or phonons, as the bare bands' conductivity masses, averaged over each edge's carriers at 300 K", "program": "The DFT code and BoltzTraP2 26.3.1", "known_error": "In our tests against HSE06 with spin–orbit coupling, r²SCAN's mean masses were 8% off for the electrons of 12 semiconductors and 13% off for the holes of nine, which were mostly too light."}, "notes": ["A carrier's mass is the harmonic mean over directions.", "The distance to the next band is the least at one k-point, among the states within 0.1 eV of the edge.", "Coordinates of k are in the reciprocal axes of the conventional cell.", "The remaining notes are on the crystal's structure and ground state.", "The gap in r²SCAN is typically 20 to 30% too narrow, by our tests."], "structure": {"cell": {"a": 4.665, "b": 5.499, "c": 6.637, "beta": 105.99}, "sites": [["Ba", "2e", 0.1579, 0.25, 0.2736], ["S", "2e", 0.4224, 0.25, 0.8252], ["O", "2e", 0.764, 0.25, 0.8702], ["O", "4f", 0.32, 0.0299, 0.6814]], "relaxed_in": "r²SCAN", "starting_structure": "a calculated one from the Open Quantum Materials Database"}, "values": {"electron_mass_mₑ": 1.0, "electron_masses_by_direction_mₑ": {"at 12° from [101]": 0.84, "at 8° from [10−1]": 1.2, "along b": 1.2}, "electron_density_of_states_mass_mₑ": 1.7, "effective_density_of_conduction_states_at_300_K_per_cm3": 5.5e+19, "conduction_bottom_at": "near k = (0.5, 0.4, −0.5)", "distance_to_the_next_conduction_band_eV": 0.0, "hole_mass_mₑ": 2.4, "hole_masses_by_direction_mₑ": {"at 15° from c": 1.4, "at 15° from the normal to the bc plane": 2.5, "along b": 7.3}, "hole_density_of_states_mass_mₑ": 4.2, "effective_density_of_valence_states_at_300_K_per_cm3": 2.1e+20, "valence_top_at": "near k = (0.5, 0.25, −0.5)", "distance_to_the_next_valence_band_eV": 0.0}, "ground_state": {"method": "r²SCAN", "program": "dft", "energy_above_hull_meV_per_atom": 86, "magnetic_order": "none"}, "run_times": {"this_property": ["r²SCAN single point with band energies, 2 runs (10 atoms, 60 k-points): 4 s (bands at 1 k-point) and 11 s (bands at 105 k-points) on 4 vCPUs (AMD EPYC).", "r²SCAN single point with band energies, 4 runs (10 atoms, 60 k-points): from 8 s (bands at 247 k-points) to 14 s (bands at 283 k-points) on 16 vCPUs (AMD EPYC), summing to 38 s.", "BoltzTraP2, band interpolation and Boltzmann transport (10 atoms, 4 bands, 603 irreducible k-points): 7 s on 4 vCPUs (AMD EPYC).", "Together these used 12 vCPU-minutes."]}}